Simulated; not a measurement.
{"formula": "Mg", "space_group": "Im-3m", "property": "optical response and colour of a metal", "method": {"name": "r²SCAN", "program": "dft", "known_error": "In our tests on 21 metals, its reflectance near 633 nm missed the measured one by 4 percentage points in the median, but by 19 to 28 in copper, TiN and AuAl₂, and in an earlier test by 38 in VN."}, "notes": ["The spectrum is that of independent particles, without local fields or spin–orbit coupling. The free electrons' damping isn't calculated, but taken as 0.1 eV. The transitions between bands are smeared by 0.1 eV, and their lifetimes, which would smooth peaks and dips, are left out.", "A reflectance is a flat surface's at normal incidence, and the colour is that of its mirror reflection in daylight. They and ε are means over polarisations. The film is free-standing and has that mean ε, and the sunlight is AM1.5G. The sphere is far smaller than the wavelength, and a value for a range is a mean over photon energy.", "The lowest plasmon is taken as the first energy at which ε₁ rises through zero with an ε₂ under 2, or under 5 if that zero is sharp. The strongest peak of energy loss can lie far higher. Over 8 eV ε₁ often grazes zero, so the plasmon can be many eV wide, and another zero could have counted. Its energy hasn't been tested against measurement.", "The remaining notes are on the crystal's structure and ground state.", "A real form can lie above another if it is made at high pressure or temperature. DFT can also misrank two forms, as r²SCAN puts rutile above anatase, and hcp Co above bcc."], "values": {"unscreened_plasma_energy_of_free_electrons_eV": 8.26, "lowest_plasmon_eV": 10.9, "interband_onset_eV": null, "reflectance_percent": {"450 nm": 92, "550 nm": 91, "633 nm": 92, "650 nm": 92}, "permittivity_at_633_nm": {"ε1": -30, "ε2": 7.4}, "interband_ε2": {"0.5 eV": 22, "0.75 eV": 108, "1 eV": 82, "1.25 eV": 28, "1.5 eV": 14, "2 eV": 6.2, "3 eV": 1.9, "5 eV": 0.38}, "plasmonic_quality_−ε1/ε2_at_633_nm": 4.1, "colour_CIELAB": {"L*": 97, "a*": 0, "b*": 0, "C*": 0}, "sunlight_absorbed_by_an_opaque_piece_percent": 9, "daylight_through_a_10_nm_film_percent": 26, "absorption_of_a_small_sphere_in_water_um2_per_um3": {"400 to 700 nm": 4.2, "700 to 1350 nm": 0.79}, "mean_interband_ε2_from_800_to_2500_nm": 59}, "structure": {"cell": {"a": 3.558}, "sites": [["Mg", "2a", 0, 0, 0]], "relaxed_in": "r²SCAN", "starting_structure": "a calculated one from the Materials Project"}, "ground_state": {"method": "r²SCAN", "program": "dft", "energy_above_hull_meV_per_atom": 29, "magnetic_order": "none"}, "notes_on_the_results": {"notes": ["With the transitions between bands, the lowest plasmon lies at 10.90 eV, where the mean ε₁ rises through zero and ε₂, with the free electrons' part, is 0.05.", "Up to 8 eV, the mean ε₂ of the transitions between bands has a local peak of 151 at 0.8 eV. It is already over 1 at 0.3 eV, the lowest energy that is looked at, so no onset is given. But it falls under 1 higher up. Counting only energies below 5 eV, it stays there longest from 3.59 eV, and that stretch lasts up to 23 eV, as far as is looked. A clear window, in which it stays under 1 just above the plasmon, is looked for only where the plasmon lies under 5 eV.", "The absorption of a small sphere of it in water has no strong, clear peak between 0.5 and 5 eV, but rises to 639 μm² per μm³ by 5 eV. The sphere's plasmon needs ε₁ near −3.5 and a small ε₂.", "The remaining notes are on the crystal's structure and ground state.", "The crystal lies 29 meV per atom above another structure of this formula, a measured one (COD 9012001) in space group P6_3/mmc."]}, "run_times": {"this_property": ["r²SCAN single point with independent-particle optics (1 atom, 14×14×14 k-mesh, 8 empty bands): 3 s on 4 vCPUs (Intel Xeon)."]}}